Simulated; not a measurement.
{"reaction": "Ti(tBu)4 → TiH(tBu)3 + Me2C=CH2", "what": "β-Hydride elimination from tBu in tetrakis(tert-butyl)titanium, in the gas", "ligands": {"tBu": "tert-butyl"}, "about": "Each species is calculated as one uncharged molecule in vacuum, in its lowest form found, whatever its form in a real solid, liquid or vapour. Molecules are chosen to fill series, and some have never been made.", "series": ["β-Hydride elimination from tBu in M(tBu)4, in the gas", "β-Hydride elimination from X in TiX4, in the gas", "β-Hydride elimination from tBu in Ti(tBu)Z3, in the gas"], "method": {"program": "The DFT code, in Gaussian basis sets, with all electrons and scalar relativity (X2C).", "structures": "Shapes, conformers and spins were searched with the learned potential OrbMol-v2. The lowest few of each spin were then relaxed in PBE0-D3(BJ), which also gave the harmonic vibrations. That used x2c-TZVPPall on C and H, and the energies' basis on other atoms.", "energies": "Single points on those structures, each with a search for lower electronic states, in x2c-TZVPPall (quadruple zeta from K on) with added diffuse functions, and with no counterpoise correction. Open shells are unrestricted, and so is a singlet where that lowers it. Each species has the spin that is lowest in ωB97M-V, which is the main method. ωB97M(2) is a double hybrid.", "thermal_terms": "An ideal gas at 1 bar, of rigid rotors with PBE0-D3(BJ)'s unscaled harmonic vibrations. The entropy of modes under about 100 cm⁻¹ is damped by Grimme's formula. Only one conformer counts, so entropies and free energies of floppy molecules are rough. All the methods share these terms, and the spin–orbit shift.", "charges_and_bond_orders": "Intrinsic charges and spin populations come from the DFT code's own form of intrinsic atomic orbitals, and bond orders are Wiberg–Mayer indices in similar orbitals.", "spin_orbit_coupling": "Only degenerate radicals' first-order lowering is counted, from their PBE0 orbitals, or for a free atom from the DFT code's built-in PBE atom."}, "check_against_measurements": "This kind of step is unchecked, as the check had no such case. On 16 measured enthalpies of reductive elimination (of H2, CH4, SiH4 or a halogen, mostly from groups 13 and 14), ωB97M-V is off by a mean of 11 kJ/mol (3.7%), and passes the marks that were set beforehand.", "check_of_the_search": "Of 139 random reactions that were searched again, with 2.5 times the effort and other random starts, 0 of 263 species and 2 of 32 saddles came out over 4 kJ/mol lower. The largest fall in a barrier was 41 kJ/mol (13%). The reaction enthalpies moved by a mean of 0.1 kJ/mol (0.04%). That leaves out 1 whose repeat hadn't ended.", "products_less_reactants": {"enthalpy_at_298_K_kJ_per_mol": {"ωB97M-V": 92.5, "PBE0-D3(BJ)": 102.7, "r²SCAN-D4": 95.8, "ωB97M(2)": 98.7}, "agreement": "The 4 values agree on its sign. They span 10 kJ/mol, or 11% of ωB97M-V's.", "its_parts_kJ_per_mol": {"ωB97M-V electronic energy": 111.3, "spin–orbit shift": 0.0, "PBE0-D3(BJ) zero-point energy": -21.7, "heating to 298 K": 3.0}, "PBE0-D3(BJ)_entropy_at_298_K_J_per_mol_K": 217, "ωB97M-V_Gibbs_energy_at_1_bar_kJ_per_mol": {"298 K": 28, "500 K": -14, "700 K": -54}, "D3(BJ)_dispersion's_part_of_PBE0's_value_kJ_per_mol": 37.3}, "barrier": {"path": "One step, in the reactant's spin, in which a hydrogen moves from the ligand's β carbon to the centre, through a four-membered ring. No other mechanism was searched, and one may be faster.", "search": "It's the lowest found in 40 tries with the learned potential OrbMol-v2, refined in PBE0-D3(BJ). It was followed downhill to both sides in PBE0-D3(BJ) too.", "check_against_measurements": "This reaction counts as unchecked, as the check had too few cases like it. A check on 9 measured activation energies (of β-hydride elimination from alkyls of B, Al and Ga, and of the decay of SiH4, Si2H6 and GeH4) missed its marks, as only 5 gave a saddle in PBE0. With ωB97M-V added for such saddles, 9 of the same cases give one, and ωB97M-V is off by a mean of 10 kJ/mol (6.3%), and most on Si2H6, whose saddle lies under its products. Its changes between like molecules are 83% off, and too few are clear for a verdict.", "from_the_separate_reactants_to_the_saddle_without_tunnelling": {"enthalpy_at_298_K_kJ_per_mol": {"ωB97M-V": 165.4, "PBE0-D3(BJ)": 167.2, "r²SCAN-D4": 163.6, "ωB97M(2)": 163.4}, "agreement": "The 4 values agree on its sign. They span 4 kJ/mol, or 2% of ωB97M-V's.", "its_parts_kJ_per_mol": {"ωB97M-V electronic energy": 176.6, "spin–orbit shift": 0.0, "PBE0-D3(BJ) zero-point energy": -9.8, "heating to 298 K": -1.5}, "PBE0-D3(BJ)_entropy_at_298_K_J_per_mol_K": 12, "ωB97M-V_Gibbs_energy_at_1_bar_kJ_per_mol": {"298 K": 162, "500 K": 161, "700 K": 162}, "D3(BJ)_dispersion's_part_of_PBE0's_value_kJ_per_mol": 2.3}, "saddle_in_PBE0-D3(BJ)": {"imaginary_wavenumber_cm⁻¹": 105, "breaking": [{"bond": "C–H", "length_Å": 1.959, "order": 0.13}, {"bond": "Ti–C", "length_Å": 2.94, "order": 0.17}], "forming": [{"bond": "Ti–H", "length_Å": 1.68, "order": 0.68}], "moving_hydrogen's_intrinsic_charge_e": -0.22, "centre's_intrinsic_charge_e": 1.22, "atoms_Å": "Ti 0.000 0.000 0.000; C -0.692 2.782 0.990; C -0.904 1.328 1.386; C -2.388 0.984 1.256; C -0.469 1.130 2.831; H 0.340 3.106 1.136; H -1.322 3.438 1.609; H -0.959 2.983 -0.050; H -2.606 -0.052 1.523; H -2.976 1.627 1.928; H -2.774 1.157 0.248; H 0.562 1.449 2.997; H -0.554 0.093 3.162; H -1.101 1.730 3.501; C 0.175 0.280 -3.750; C -0.832 0.710 -2.729; C -1.141 2.174 -2.668; C -1.648 -0.207 -2.159; H -0.228 0.481 -4.749; H 1.116 0.823 -3.679; H 0.386 -0.787 -3.684; H -1.442 2.517 -3.664; H -1.962 2.385 -1.983; H -0.280 2.777 -2.379; H -1.253 -1.035 -0.428; H -1.580 -1.251 -2.435; H -2.556 0.091 -1.651; C 1.624 -2.110 1.729; C 0.370 -1.978 0.865; C 0.500 -2.936 -0.319; C -0.814 -2.435 1.712; H 1.727 -3.149 2.073; H 2.544 -1.862 1.196; H 1.580 -1.485 2.626; H 1.260 -2.633 -1.045; H 0.790 -3.937 0.034; H -0.446 -3.039 -0.855; H -0.988 -1.793 2.578; H -1.738 -2.470 1.133; H -0.626 -3.446 2.106; C 2.073 2.132 -1.385; C 1.873 0.784 -0.719; C 2.741 -0.264 -1.400; C 2.259 0.909 0.755; H 3.119 2.456 -1.277; H 1.452 2.913 -0.943; H 1.867 2.109 -2.455; H 2.744 -1.218 -0.870; H 3.787 0.075 -1.438; H 2.429 -0.459 -2.426; H 3.289 0.587 0.942; H 1.666 0.278 1.444; H 2.147 1.929 1.120"}}, "rates": {"method": "Transition-state theory for this one path, with no tunnelling or recrossing. It's capped where the step or its reverse would outrun the collisions of hard spheres 5 Å across. It's the forward rate alone, in the high-pressure limit, so a small molecule at a reactor's pressure can be far slower, and a surface far faster. The rates aren't checked against measurements, and an error of 10 kJ/mol changes one 8-fold at 300 °C. The methods share their entropies, whose error can be tenfold too, and isn't in the spread.", "200 °C": {"log10_of_the_rate_per_s": {"ωB97M-V": -4.8, "PBE0-D3(BJ)": -5.0, "r²SCAN-D4": -4.6, "ωB97M(2)": -4.6}, "spread_across_methods_in_powers_of_ten": 0.4, "in_ωB97M-V": {"set_by": "the saddle", "ΔH_kJ_per_mol": 164, "log10_of_the_prefactor_of_exp(−ΔH/RT)_per_s": 13.3}}, "300 °C": {"log10_of_the_rate_per_s": {"ωB97M-V": -1.6, "PBE0-D3(BJ)": -1.8, "r²SCAN-D4": -1.5, "ωB97M(2)": -1.5}, "spread_across_methods_in_powers_of_ten": 0.3, "in_ωB97M-V": {"set_by": "the saddle", "ΔH_kJ_per_mol": 164, "log10_of_the_prefactor_of_exp(−ΔH/RT)_per_s": 13.3}}, "400 °C": {"log10_of_the_rate_per_s": {"ωB97M-V": 0.6, "PBE0-D3(BJ)": 0.5, "r²SCAN-D4": 0.7, "ωB97M(2)": 0.7}, "spread_across_methods_in_powers_of_ten": 0.3, "in_ωB97M-V": {"set_by": "the saddle", "ΔH_kJ_per_mol": 163, "log10_of_the_prefactor_of_exp(−ΔH/RT)_per_s": 13.3}}}, "species": [{"species": "Ti(tBu)4", "name": "tetrakis(tert-butyl)titanium", "formula": "C16H36Ti", "spin": "singlet", "starts_relaxed": {"by the learned potential": 32, "by DFT, until clearly higher": 1}, "in_PBE0-D3(BJ)": {"bonds_to_the_centre": [{"ligand": "tBu", "count": 4, "distances_Å": {"Ti–C": 2.129}, "bond_order": 0.78, "relaxed_force_constant_N_per_m": 153, "ligand's_intrinsic_charge_e": -0.33}], "angles_degrees": {"C–Ti–C": [109]}, "centre's_charge_e": {"intrinsic": 1.33, "Bader": 1.86}, "dipole_moment_D": 0.0, "highest_filled_level_eV": -6.43, "orbital_gap_eV": 5.25, "zero_point_energy_kJ_per_mol": 1265.8, "entropy_at_298_K_J_per_mol_K": 671, "strongest_harmonic_infrared_bands_[cm⁻¹,km/mol]": [[814, 102], [1504, 102], [2990, 970], [3082, 255], [3126, 184]], "atoms_Å": "Ti 0.000 0.000 0.000; C -0.713 2.665 1.218; C -0.991 1.186 1.465; C -2.496 0.950 1.399; C -0.496 0.817 2.859; H 0.340 2.921 1.348; H -1.276 3.274 1.941; H -1.018 2.994 0.223; H -2.769 -0.098 1.538; H -2.996 1.518 2.197; H -2.932 1.286 0.456; H 0.584 0.935 2.972; H -0.752 -0.206 3.138; H -0.967 1.474 3.606; C -0.188 -0.387 -2.984; C -1.066 0.107 -1.840; C -1.480 1.548 -2.123; C -2.319 -0.760 -1.771; H -0.764 -0.387 -3.921; H 0.681 0.252 -3.152; H 0.171 -1.408 -2.835; H -1.976 1.605 -3.103; H -2.191 1.932 -1.390; H -0.631 2.234 -2.159; H -2.985 -0.480 -0.952; H -2.088 -1.822 -1.667; H -2.896 -0.653 -2.700; C 1.151 -2.185 1.730; C 0.078 -2.024 0.658; C 0.410 -2.943 -0.512; C -1.268 -2.437 1.243; H 1.145 -3.217 2.109; H 2.157 -1.998 1.349; H 0.993 -1.532 2.591; H 1.352 -2.687 -1.001; H 0.508 -3.979 -0.154; H -0.371 -2.950 -1.275; H -1.521 -1.880 2.147; H -2.092 -2.320 0.537; H -1.240 -3.499 1.525; C 1.952 2.007 -1.119; C 1.980 0.732 -0.284; C 2.825 -0.312 -1.006; C 2.622 1.039 1.065; H 2.971 2.413 -1.210; H 1.338 2.793 -0.674; H 1.593 1.836 -2.135; H 2.967 -1.219 -0.415; H 3.828 0.094 -1.203; H 2.407 -0.604 -1.972; H 3.664 1.358 0.915; H 2.650 0.173 1.730; H 2.120 1.851 1.593"}}, {"species": "TiH(tBu)3", "name": "tris(tert-butyl)hydridotitanium", "formula": "C12H28Ti", "spin": "singlet", "starts_relaxed": {"by the learned potential": 32, "by DFT, until clearly higher": 1}, "in_PBE0-D3(BJ)": {"bonds_to_the_centre": [{"ligand": "H", "count": 1, "distances_Å": {"Ti–H": 1.734}, "bond_order": 0.85, "relaxed_force_constant_N_per_m": 157, "ligand's_intrinsic_charge_e": -0.36}, {"ligand": "tBu", "count": 3, "distances_Å": {"Ti–C": 2.099}, "bond_order": 0.79, "relaxed_force_constant_N_per_m": 165, "ligand's_intrinsic_charge_e": -0.3}], "angles_degrees": {"C–Ti–C": [111], "C–Ti–H": [108]}, "centre's_charge_e": {"intrinsic": 1.27, "Bader": 1.86}, "dipole_moment_D": 1.1, "highest_filled_level_eV": -6.48, "orbital_gap_eV": 5.18, "zero_point_energy_kJ_per_mol": 960.7, "entropy_at_298_K_J_per_mol_K": 599, "strongest_harmonic_infrared_bands_[cm⁻¹,km/mol]": [[566, 263], [1651, 351], [2991, 647], [3068, 186], [3114, 109]], "atoms_Å": "Ti 0.000 0.000 0.000; H -0.507 -0.136 -1.653; C -2.679 0.973 0.450; C -1.293 1.333 0.977; C -0.943 2.737 0.502; C -1.238 1.257 2.492; H -3.404 1.745 0.747; H -2.708 0.921 -0.643; H -3.045 0.023 0.840; H -1.707 3.448 0.847; H 0.015 3.086 0.892; H -0.915 2.815 -0.589; H -0.242 1.489 2.879; H -1.521 0.273 2.871; H -1.932 1.982 2.941; C 0.691 -2.031 2.177; C -0.090 -1.903 0.882; C 0.447 -2.847 -0.189; C -1.561 -2.221 1.116; H 0.594 -3.046 2.589; H 1.759 -1.847 2.040; H 0.331 -1.341 2.946; H 1.523 -2.752 -0.333; H 0.249 -3.889 0.098; H -0.036 -2.692 -1.160; H -1.999 -1.622 1.916; H -2.167 -2.082 0.215; H -1.672 -3.275 1.408; C 1.986 1.804 -1.065; C 1.966 0.730 0.018; C 2.875 -0.413 -0.414; C 2.410 1.283 1.360; H 3.022 2.107 -1.272; H 1.441 2.703 -0.776; H 1.568 1.448 -2.012; H 2.957 -1.195 0.343; H 3.891 -0.032 -0.593; H 2.548 -0.878 -1.350; H 3.449 1.639 1.305; H 2.375 0.527 2.149; H 1.802 2.131 1.684"}}, {"species": "Me2C=CH2", "name": "isobutene", "formula": "C4H8", "smiles": "C=C(C)C", "spin": "singlet"}], "run_times": ["search over shapes, conformers and spins, with the learned potential OrbMol-v2, 3 runs (12 to 53 atoms): 18 to 380 s each on 4 vCPUs (AMD EPYC, Intel Xeon).", "PBE0-D3(BJ) relaxations and vibrations, in the DFT code (53 atoms): 519 s on 32 vCPUs (AMD EPYC).", "single points in four functionals, with PBE0's charges and bond orders, in the DFT code, 2 runs (53 atoms): 679 to 788 s each on 32 vCPUs (AMD EPYC).", "PBE0-D3(BJ) relaxations and vibrations, in the DFT code (41 atoms): 505 s on 16 vCPUs (AMD EPYC).", "single points in four functionals, with PBE0's charges and bond orders, in the DFT code (41 atoms): 710 s on 16 vCPUs (AMD EPYC).", "PBE0-D3(BJ) relaxations and vibrations, in the DFT code (12 atoms): 16 s on 4 vCPUs (AMD EPYC).", "single points in four functionals, with PBE0's charges and bond orders, in the DFT code (12 atoms): 53 s on 4 vCPUs (AMD EPYC).", "search for the saddle point, with the learned potential OrbMol-v2 (53 atoms): 4,033 s on 4 vCPUs (AMD EPYC).", "PBE0-D3(BJ) saddle search and vibrations, in the DFT code (53 atoms): 2,666 s on 32 vCPUs (Intel Xeon)."]}